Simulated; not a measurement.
{"formula": "PaZrBr5", "space_group": "P2_1/m", "property": "Bader charges", "method": {"name": "r²SCAN+rVV10, with Bader's analysis of the density", "program": "our DFT code", "known_error": "In our tests on over 100 crystals, our DFT code's and VASP's mean charges of an element differed by 0.01 e in the median, and by about 0.3 e at most, in perchlorates, where our DFT code's match a calculation with all the electrons."}, "notes": ["A Bader charge is not an oxidation state: in a salt it's usually smaller, and in an alloy it also counts how the atoms share the space.", "Our own script averages the atoms' charges, and gives any maximum of the density on a bond between two like atoms of a non-metal or metalloid to those atoms.", "Electrons between the atoms, as in an electride, count as an atom's unless the density has a maximum there.", "The values leave out spin–orbit coupling.", "The remaining notes are on the crystal's structure and ground state.", "Few compounds of Pa have been made, so a missing competing phase is likelier than usual.", "A partly filled 5f shell has several states in r²SCAN, and a calculation can end in one that is up to 0.1 eV per atom above the lowest, with another gap and another ranking of the magnetic orders. In our tests, r²SCAN's volumes for metals with moments on uranium, plutonium or americium ran from 6% too small to 15% too large.", "The ground state's moments on protactinium are the spins alone, without the orbital moments that spin–orbit coupling brings. The real moments on protactinium, and their order, may be quite different, and in many such metals they vanish.", "DFT can miss strong correlation in the 5f bands of protactinium, so the real states at the Fermi level may be quite different.", "Without a U, r²SCAN+rVV10 can turn an insulating oxide or halide with moments into a metal.", "r²SCAN+rVV10 can give a metal moments that are too large, or that the real one lacks, and can choose the wrong order."], "caution": "The crystal's structure or ground state is in some doubt; see the notes after the results.", "values": {"mean_charges_e": {"Pa": 1.59, "Zr": 1.66, "Br": -0.65}, "mean_basin_volumes_Å3": {"Pa": 22.9, "Zr": 16.3, "Br": 31.9}}, "structure": {"cell": {"a": 8.243, "b": 3.595, "c": 13.447, "beta": 88.81}, "sites": [["Pa", "2e", 0.0762, 0.25, 0.1218], ["Zr", "2e", 0.6614, 0.25, 0.6782], ["Br", "2e", 0.2034, 0.25, 0.9147], ["Br", "2e", 0.2602, 0.25, 0.4667], ["Br", "2e", 0.5846, 0.25, 0.3], ["Br", "2e", 0.6419, 0.25, 0.8813], ["Br", "2e", 0.9873, 0.25, 0.705]], "relaxed_in": "r²SCAN+rVV10", "starting_structure": "a calculated one from the Alexandria database"}, "ground_state": {"method": "r²SCAN+rVV10", "program": "our DFT code", "energy_above_hull_meV_per_atom": 89, "magnetic_order": "ferromagnetic", "kind_of_order_is_decided_in_this_method": false}, "notes_on_the_results": {"notes": ["The remaining notes are on the crystal's structure and ground state.", "The magnetic order is undecided, since the lowest states are too close to rank with confidence.", "Spin–orbit coupling takes the ground state's density of states at the Fermi level from 0.08 to 0.14 per eV per atom."]}, "run_times": {"this_property": ["Our DFT code, r²SCAN+rVV10 single point with Bader charges (14 atoms, 224 k-points, spin-polarised): 2.9 min on 16 vCPUs (Intel Xeon)."]}}